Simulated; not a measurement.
{"formula": "HgSe", "space_group": "P4_2/mnm", "property": "plasma frequency and Fermi velocity", "method": {"name": "r²SCAN+rVV10", "program": "The DFT code and BoltzTraP2 26.3.1", "known_error": "In our tests on 28 metals, its plasma frequencies missed the measured ones by 13% in the median and were mostly too high, most of all in the magnets Fe and FeSn, at 1.7 and 2.6 times the measured."}, "caution": "Some of these results are doubtful; see the notes after them.", "values": {"plasma_frequency_eV": null, "rms_fermi_velocity_1e5_m_per_s": null, "resistivity_times_mean_free_path_1e-16_ohm_m2": null}, "structure": {"cell": {"a": 7.472, "c": 4.374}, "sites": [["Hg", "4f", 0.1845, 0.1845, 0], ["Se", "4g", 0.1796, 0.8204, 0]], "relaxed_in": "r²SCAN+rVV10", "starting_structure": "a calculated one from the Alexandria database"}, "ground_state": {"method": "r²SCAN+rVV10", "program": "dft", "energy_above_hull_meV_per_atom": 71, "magnetic_order": "none"}, "notes_on_the_results": {"notes": ["BoltzTraP2 interpolated the bands from 10089 irreducible k-points. The sums over the Fermi surface are at 300 K, without spin–orbit coupling. The plasma frequency is Drude's, unscreened. All electrons are taken to have one mean free path λ, which isn't calculated. Correlations that make electrons heavier are left out. The figures below failed a check, so they are only a guide, and aren't given as values.", "The plasma frequency is 0.19 eV in the ab plane and 0.34 along c, with a root mean square of 0.25. The root-mean-square velocity is 3.86 × 10⁵ m/s. On their own k-mesh, these sums have 0.005 states per eV and atom at the Fermi level.", "The resistivity times λ is 6400 × 10⁻¹⁶ Ω m² in the ab plane and 2000 along c, with a harmonic mean of 3600. A product of over 999 isn't given as a value, since it is only rough, and the k-mesh's noise can make it far too low.", "With under 0.02 states per eV and atom at the Fermi level the sums are unsure, since the k-meshes may miss or misjudge such small pockets of carriers. The valence and conduction bands overlap by next to nothing, if at all, so the number of carriers depends strongly on the temperature.", "These figures aren't quite converged: between the two densest k-meshes that were used, the lowest, the middle and the highest plasma frequency differ by 0.01, 0.01 and 0.02 eV, and their root mean square by 5%.", "A plasma frequency under 0.2 eV may be mostly the k-mesh's noise.", "The remaining notes are on the crystal's structure and ground state.", "The crystal lies 71 meV per atom above another structure of this formula, one from the Materials Project in space group P3_221.", "Another structure of this formula, a measured one (COD 9000047) in space group F-43m, lies 46 meV per atom below the crystal.", "The ground state's bands, in r²SCAN+rVV10, touch or overlap only slightly, and that functional can close a real gap."]}, "run_times": {"this_property": ["r²SCAN+rVV10 single point with band energies (8 atoms, 90 k-points, bands at 42 k-points): 29 s on 4 vCPUs (Intel Xeon).", "r²SCAN+rVV10 single point with band energies, 16 runs (8 atoms, 90 k-points): from 8 s (bands at 320 k-points) to 1.7 min (bands at 2,523 k-points) on 16 vCPUs, summing to 12 min.", "BoltzTraP2, band interpolation and Boltzmann transport, 5 runs (8 atoms, 4 bands): from 2 s (42 irreducible k-points) to 13 s (1,452 irreducible k-points) on 4 vCPUs (Intel Xeon), summing to 24 s.", "BoltzTraP2, band interpolation and Boltzmann transport, 2 runs (8 atoms, 4 bands): 58 s (3,731 irreducible k-points) and 9.1 min (10,089 irreducible k-points) on 32 vCPUs.", "Together these used 8.5 vCPU-hours."]}}